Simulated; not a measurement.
{"formula": "InHf4N3", "space_group": "P6_3/mmc", "property": "orbital make-up of the electronic states", "method": {"name": "r²SCAN, with Löwdin's projections of the states", "program": "our DFT code", "known_error": "In our tests on 61 crystals, our DFT code and VASP agreed within 0.05 eV on a centre and 1 point on a share nine times in ten, but another choice of orbitals often changes a share by 10 to 60% of itself, and typically moves a centre by 0.1 eV, or by 0.3 for an early metal's d and 0.7 for a metal's p."}, "notes": ["Our DFT code projects the states on free atoms' orbitals, made orthogonal by Löwdin's method, and our own script averages over energy, so counts and shares are approximate.", "A shell's centre is the mean energy of the middle 80% of its filled states, over all its element's atoms, and its marks are the means around their 10% and 90% points. Its count includes its share of the bonds, so a formally empty shell has one too.", "What a shell has below the lowest energy that is counted, as in the 2s bands of N, O and F, is left out, so its count can be short.", "Energies are from the Fermi level, and states are counted down to −12 eV, or −17 for In 5s. A shell may have gaps between its marks, so its centre is a mean and needn't be a level. Weight in a distant band can pull a mark far out, and the centre too.", "Densities of states are of both spins, and are converged to about 5%, except beside narrow peaks and in dips. Those at the Fermi level are averaged over about 0.1 eV, so beside a steep edge they take in its tail.", "The rest of the states lies in shells that aren't named, such as most elements' outer s, or in no orbital, as between the atoms. Most metals' empty p shells aren't projected on, so their neighbours' counts and shares take in part of that weight.", "These states are calculated without spin–orbit coupling, which would split Hf 5d and In 5p."], "values": {"filled_shells": {"In 5s": {"electrons_per_atom": 1.1, "centre_eV": -6.03, "lower_mark_eV": -9.0, "upper_mark_eV": -2.6}, "In 5p": {"electrons_per_atom": 2.2, "centre_eV": -3.3, "lower_mark_eV": -7.4, "upper_mark_eV": -1.3}, "Hf 5d": {"electrons_per_atom": 2.6, "centre_eV": -3.88, "lower_mark_eV": -7.3, "upper_mark_eV": -0.7}, "N 2p": {"electrons_per_atom": 4.1, "centre_eV": -6.06, "lower_mark_eV": -7.7, "upper_mark_eV": -4.3}}, "states_at_the_fermi_level_per_eV_per_atom": 0.22, "mean_states_per_eV_per_atom_in_ranges_from_the_fermi_level": {"−1.5 to 0 eV": 0.28, "−0.3 to 0 eV": 0.18, "0 to 0.3 eV": 0.23, "0 to 1.5 eV": 0.4}, "shares_at_the_fermi_level_percent": {"Hf 5d": 80, "N 2p": 9, "In 5p": 6, "In 5s": 2, "the rest": 4}, "states_at_the_fermi_level_per_eV_per_atom_of_its_element": {"In 5s": 0.028, "In 5p": 0.097, "Hf 5d": 0.35, "N 2p": 0.054}}, "structure": {"cell": {"a": 3.207, "c": 25.392}, "sites": [["In", "2c", "1/3", "2/3", 0.25], ["Hf", "4e", 0, 0, 0.153], ["Hf", "4f", "1/3", "2/3", 0.0534], ["N", "2a", 0, 0, 0], ["N", "4f", "1/3", "2/3", 0.6019]], "relaxed_in": "r²SCAN", "starting_structure": "a calculated one, made by putting other elements into a structure from the Materials Project or the Crystallography Open Database and relaxing it with the learned potential PET-OMat"}, "ground_state": {"method": "r²SCAN", "program": "our DFT code", "energy_above_hull_meV_per_atom": 6, "magnetic_order": "none"}, "notes_on_the_results": {"notes": ["Within 1.5 eV of the Fermi level the density of states, per eV and atom and averaged over about 0.1 eV, is highest (0.64) at +0.65 eV. Within 1.5 eV of the Fermi level it is lowest (0.16) at −0.15 eV."]}, "run_times": {"this_property": ["Our DFT code, r²SCAN single point with density of states (16 atoms, 507 k-points, 1,728-point k-mesh for the density of states): 35 s on 16 vCPUs (AMD EPYC)."]}}